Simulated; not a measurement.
{"series": "Monolayers with F as an adatom", "what_changes": "the host", "about": "These values are gathered from the members' own records, and the series may have further members that aren't given here. A pair of members is compared in the methods that have both. The methods disagree on it if two put it in opposite orders, each by more than any stated margin, and it's otherwise too close to tell if one is within that margin. Signs are counted likewise. A percentage is null where the mean size is within the margin. Agreement between methods doesn't show that they're right.", "quantities": [{"quantity": "the neutral defect's formation energy, with every element from its own phase, in eV", "methods_and_checks": ["Plane-wave DFT, of single defects or pairs in free-standing monolayers, in cells of 72 to 252 sites at Γ, with no spin–orbit coupling. Each charge's lowest shape and spin was searched for, and charged cells are corrected to a lone defect. HSE06, r²SCAN+rVV10 and rev-vdW-DF2 are relaxed on their own lattices. The screened hybrid, whose exact exchange follows the sheet's screening, is a single point on HSE06's structure. X_Y is X on a site of Y, v a vacancy, ad an adatom and i an interstitial. The levels missed their lab check, by about 15% of the gap against 12 that were measured on substrates, and ordered those no better than chance. HSE06's type of doping was right in 24 of 26 cases. No formation energy was checked against a measurement."], "members": [{"member": "F_ad in MoS₂", "HSE06": -0.25, "r²SCAN+rVV10": -0.53, "rev-vdW-DF2": -0.55}, {"member": "F_ad in WS₂", "HSE06": -0.18, "r²SCAN+rVV10": -0.46, "rev-vdW-DF2": -0.49}, {"member": "F_ad in WSe₂", "HSE06": -0.4, "r²SCAN+rVV10": -0.67, "rev-vdW-DF2": -0.74}, {"member": "F_ad in MoSe₂", "HSE06": -0.47, "r²SCAN+rVV10": -0.72, "rev-vdW-DF2": -0.77}, {"member": "F_ad in MoTe₂", "HSE06": -1.15, "r²SCAN+rVV10": -1.38, "rev-vdW-DF2": -1.37}, {"member": "F_ad in h-BN", "HSE06": -0.33, "r²SCAN+rVV10": -0.76, "rev-vdW-DF2": -0.85}, {"member": "F_ad in InSe", "note": "In HSE06 the neutral adatom has moved one of the sheet's atoms 1.7 Å off its site, so this isn't a plain adatom's value. At the charge 0 the same atoms were 0.8 eV lower as another defect, in HSE06, which isn't counted.", "HSE06": -1.34, "r²SCAN+rVV10": -1.41, "rev-vdW-DF2": -1.35}, {"member": "F_ad in phosphorene", "HSE06": -1.88, "r²SCAN+rVV10": -2.11, "rev-vdW-DF2": -2.09}, {"member": "F_ad in HfS₂", "note": "A carrier spreads over the cell, so this value depends on the cell's size. In r²SCAN+rVV10 it moves by +0.21 eV from Γ to the zone's boundary.", "HSE06": -1.15, "r²SCAN+rVV10": -1.63, "rev-vdW-DF2": -1.81}, {"member": "F_ad in ZrS₂", "note": "A carrier spreads over the cell, so this value depends on the cell's size. In r²SCAN+rVV10 it moves by +0.20 eV from Γ to the zone's boundary.", "HSE06": -1.24, "r²SCAN+rVV10": -1.7, "rev-vdW-DF2": -1.87}, {"member": "F_ad in HfSe₂", "note": "A carrier spreads over the cell, so this value depends on the cell's size. In r²SCAN+rVV10 it moves by +0.28 eV from Γ to the zone's boundary.", "HSE06": -1.83, "r²SCAN+rVV10": -2.21, "rev-vdW-DF2": -2.4}, {"member": "F_ad in ZrSe₂", "note": "A carrier spreads over the cell, so this value depends on the cell's size. In r²SCAN+rVV10 it moves by +0.27 eV from Γ to the zone's boundary.", "HSE06": -1.91, "r²SCAN+rVV10": -2.27, "rev-vdW-DF2": -2.44}, {"member": "F_ad in PtSe₂", "HSE06": -1.01, "r²SCAN+rVV10": -1.22, "rev-vdW-DF2": -1.27}, {"member": "F_ad in PtS₂", "HSE06": -0.73, "r²SCAN+rVV10": -0.94, "rev-vdW-DF2": -0.94}, {"member": "F_ad in SnS₂", "note": "At the charge 0 the same atoms were 0.7 eV lower as another defect, in HSE06, which isn't counted.", "HSE06": -0.51, "r²SCAN+rVV10": -0.76, "rev-vdW-DF2": -0.78}, {"member": "F_ad in SnSe₂", "note": "At the charge 0 the same atoms were 0.8 eV lower as another defect, in HSE06, which isn't counted.", "HSE06": -0.98, "r²SCAN+rVV10": -1.21}, {"member": "F_ad in GaSe", "note": "In HSE06 the neutral adatom has moved one of the sheet's atoms 1.6 Å off its site, so this isn't a plain adatom's value. At the charge 0 the same atoms were 0.3 eV lower as another defect, in HSE06, which isn't counted.", "HSE06": -1.43, "r²SCAN+rVV10": -1.51, "rev-vdW-DF2": -1.44}, {"member": "F_ad in GaS", "note": "In HSE06 the neutral adatom has moved one of the sheet's atoms 1.6 Å off its site, so this isn't a plain adatom's value. At the charge 0 the same atoms were 0.2 eV lower as another defect, in HSE06, which isn't counted.", "HSE06": -1.48, "r²SCAN+rVV10": -1.55, "rev-vdW-DF2": -1.42}, {"member": "F_ad in GaTe", "note": "In HSE06 the neutral adatom has moved one of the sheet's atoms 1.7 Å off its site, so this isn't a plain adatom's value. At the charge 0 the same atoms were 0.3 eV lower as another defect, in HSE06, which isn't counted.", "HSE06": -1.51, "r²SCAN+rVV10": -1.59, "rev-vdW-DF2": -1.59}, {"member": "F_ad in MoSi₂N₄", "HSE06": -2.28, "r²SCAN+rVV10": -2.63, "rev-vdW-DF2": -2.51}, {"member": "F_ad in WSi₂N₄", "HSE06": -2.41, "r²SCAN+rVV10": -2.78, "rev-vdW-DF2": -2.64}, {"member": "F_ad in SnO", "HSE06": -2.08, "r²SCAN+rVV10": -2.34, "rev-vdW-DF2": -2.14}, {"member": "F_ad in SnS", "HSE06": -2.14, "r²SCAN+rVV10": -2.39, "rev-vdW-DF2": -2.32}, {"member": "F_ad in SnSe", "note": "In rev-vdW-DF2 a carrier spreads over the cell, unlike in HSE06.", "HSE06": -2.27, "r²SCAN+rVV10": -2.55, "rev-vdW-DF2": -2.57}, {"member": "F_ad in GeS", "HSE06": -2.16, "r²SCAN+rVV10": -2.38, "rev-vdW-DF2": -2.29}, {"member": "F_ad in GeSe", "note": "In rev-vdW-DF2 a carrier spreads over the cell, unlike in HSE06.", "HSE06": -2.31, "r²SCAN+rVV10": -2.55, "rev-vdW-DF2": -2.72}, {"member": "F_ad in MoSSe on the S face", "HSE06": -0.32, "r²SCAN+rVV10": -0.59, "rev-vdW-DF2": -0.62}, {"member": "F_ad in MoSSe on the Se face", "HSE06": -0.42, "r²SCAN+rVV10": -0.68, "rev-vdW-DF2": -0.73}, {"member": "F_ad in WSSe on the S face", "HSE06": -0.24, "r²SCAN+rVV10": -0.51, "rev-vdW-DF2": -0.56}, {"member": "F_ad in WSSe on the Se face", "note": "In rev-vdW-DF2 a carrier spreads over the cell, unlike in HSE06.", "HSE06": -0.36, "r²SCAN+rVV10": -0.63, "rev-vdW-DF2": -0.76}, {"member": "F_ad in WTe₂", "note": "In rev-vdW-DF2 a carrier spreads over the cell, unlike in HSE06.", "HSE06": -1.07, "r²SCAN+rVV10": -1.35, "rev-vdW-DF2": -1.43}, {"member": "F_ad in PdS₂", "note": "At the charge 0, r²SCAN+rVV10 has another shape or spin than HSE06, and rev-vdW-DF2 starts from that.", "HSE06": -0.75, "r²SCAN+rVV10": -1.11, "rev-vdW-DF2": -1.0}, {"member": "F_ad in arsenene", "HSE06": -1.6, "r²SCAN+rVV10": -1.79, "rev-vdW-DF2": -1.81}, {"member": "F_ad in antimonene", "HSE06": -2.0, "r²SCAN+rVV10": -2.26, "rev-vdW-DF2": -2.26}, {"member": "F_ad in ZrNCl", "note": "At the charge 0 the same atoms were 0.6 eV lower as another defect, in HSE06, which isn't counted.", "HSE06": -0.08, "r²SCAN+rVV10": -0.42, "rev-vdW-DF2": -0.38}, {"member": "F_ad in TiS₃", "note": "A carrier spreads over the cell, so this value depends on the cell's size. At the charge 0 the same atoms were 0.3 eV lower as another defect, in HSE06, which isn't counted.", "HSE06": -0.78}, {"member": "F_ad in BiOCl", "note": "At the charge 0 the same atoms were 0.7 eV lower as another defect, in HSE06, which isn't counted.", "HSE06": 0.21, "r²SCAN+rVV10": -0.19, "rev-vdW-DF2": -0.19}], "agreement": {"margin": 0.1, "all methods": {"on_each_member's_sign": {"agree": 34, "disagree": 1, "too_close_to_tell": 1}, "on_each_pair's_order": {"agree": 542, "disagree": 13, "too_close_to_tell": 75}}, "r²SCAN+rVV10 against HSE06": {"on_each_member's_sign": {"agree": 34, "disagree": 1, "too_close_to_tell": 1}, "on_each_pair's_order": {"agree": 562, "disagree": 5, "too_close_to_tell": 63}, "mean_difference": -0.27, "mean_absolute_difference_as_percent_of_the_mean_size": 22.9, "mean_absolute_difference_in_changes_between_members_as_percent_of_their_mean_size": 12.1}, "rev-vdW-DF2 against HSE06": {"on_each_member's_sign": {"agree": 33, "disagree": 1, "too_close_to_tell": 1}, "on_each_pair's_order": {"agree": 512, "disagree": 13, "too_close_to_tell": 70}, "mean_difference": -0.286, "mean_absolute_difference_as_percent_of_the_mean_size": 24.4, "mean_absolute_difference_in_changes_between_members_as_percent_of_their_mean_size": 20.2}}}, {"quantity": "the (+1/0) level, in eV above the middle of each method's own gap", "methods_and_checks": ["Plane-wave DFT, of single defects or pairs in free-standing monolayers, in cells of 72 to 252 sites at Γ, with no spin–orbit coupling. Each charge's lowest shape and spin was searched for, and charged cells are corrected to a lone defect. HSE06, r²SCAN+rVV10 and rev-vdW-DF2 are relaxed on their own lattices. The screened hybrid, whose exact exchange follows the sheet's screening, is a single point on HSE06's structure. X_Y is X on a site of Y, v a vacancy, ad an adatom and i an interstitial. The levels missed their lab check, by about 15% of the gap against 12 that were measured on substrates, and ordered those no better than chance. HSE06's type of doping was right in 24 of 26 cases. No formation energy was checked against a measurement."], "members": [{"member": "F_ad in MoS₂", "note": "HSE06's gap is 2.22 eV.", "HSE06": -0.18, "screened hybrid": -0.28, "r²SCAN+rVV10": -0.29, "rev-vdW-DF2": -0.39}, {"member": "F_ad in WS₂", "note": "HSE06's gap is 2.36 eV.", "HSE06": -0.53, "screened hybrid": -0.6, "r²SCAN+rVV10": -0.6, "rev-vdW-DF2": -0.69}, {"member": "F_ad in WSe₂", "note": "HSE06's gap is 2.08 eV.", "HSE06": -0.86, "screened hybrid": -0.91, "r²SCAN+rVV10": -0.89, "rev-vdW-DF2": -0.96}, {"member": "F_ad in MoSe₂", "note": "HSE06's gap is 1.98 eV.", "HSE06": -0.54, "screened hybrid": -0.62, "r²SCAN+rVV10": -0.58, "rev-vdW-DF2": -0.66}, {"member": "F_ad in MoTe₂", "note": "HSE06's gap is 1.57 eV.", "HSE06": -0.29, "screened hybrid": -0.35, "r²SCAN+rVV10": -0.31, "rev-vdW-DF2": -0.36}, {"member": "F_ad in h-BN", "note": "HSE06's gap is 5.67 eV. The defect overlaps its images, so this value depends on the cell's size. In r²SCAN+rVV10 it moves by -0.16 eV from Γ to the zone's boundary.", "HSE06": -3.38, "screened hybrid": -3.66, "r²SCAN+rVV10": -3.09, "rev-vdW-DF2": -2.69}, {"member": "F_ad in InSe", "note": "HSE06's gap is 2.27 eV. In HSE06 the neutral adatom has moved one of the sheet's atoms 1.7 Å off its site, so this isn't a plain adatom's value. At the charge 0 the same atoms were 0.8 eV lower as another defect, in HSE06, which isn't counted.", "HSE06": 0.18, "screened hybrid": 0.08, "r²SCAN+rVV10": 0.09, "rev-vdW-DF2": 0.26}, {"member": "F_ad in phosphorene", "note": "HSE06's gap is 1.60 eV.", "HSE06": -0.29, "screened hybrid": -0.34, "r²SCAN+rVV10": -0.33, "rev-vdW-DF2": -0.37}, {"member": "F_ad in HfS₂", "note": "HSE06's gap is 2.18 eV. A carrier spreads over the cell at one of the two charges, so this value depends on the cell's size. In r²SCAN+rVV10 it moves by +0.19 eV from Γ to the zone's boundary. At the charge +1 the same atoms were 1.1 eV lower as another defect, in r²SCAN+rVV10, which isn't counted. In HSE06 the charge 0 is never the lowest (negative U).", "HSE06": -0.49, "screened hybrid": -0.65, "r²SCAN+rVV10": -0.97, "rev-vdW-DF2": -1.12}, {"member": "F_ad in ZrS₂", "note": "HSE06's gap is 2.05 eV. A carrier spreads over the cell at one of the two charges, so this value depends on the cell's size. In r²SCAN+rVV10 it moves by +0.18 eV from Γ to the zone's boundary. At the charge +1 the same atoms were 1.3 eV lower as another defect, in r²SCAN+rVV10's rough search, which isn't counted. In HSE06 the charge 0 is never the lowest (negative U).", "HSE06": -0.36, "screened hybrid": -0.55, "r²SCAN+rVV10": -0.81, "rev-vdW-DF2": -0.98}, {"member": "F_ad in HfSe₂", "note": "No such level was found in or near the gap."}, {"member": "F_ad in ZrSe₂", "note": "HSE06's gap is 1.21 eV. A carrier spreads over the cell at one of the two charges, so this value depends on the cell's size. In r²SCAN+rVV10 it moves by +0.09 eV from Γ to the zone's boundary. At the charge +1 the carrier is lower when spread over the cell in HSE06, where a higher state that holds it is counted. At the charge +1 the same atoms were 1.1 eV lower as another defect, in r²SCAN+rVV10's rough search, which isn't counted.", "HSE06": -0.7, "screened hybrid": -0.9, "r²SCAN+rVV10": -1.02, "rev-vdW-DF2": -1.07}, {"member": "F_ad in PtSe₂", "note": "HSE06's gap is 1.98 eV.", "HSE06": -0.38, "screened hybrid": -0.42, "r²SCAN+rVV10": -0.47, "rev-vdW-DF2": -0.43}, {"member": "F_ad in PtS₂", "note": "HSE06's gap is 2.69 eV.", "HSE06": -0.05, "screened hybrid": -0.12, "r²SCAN+rVV10": -0.15, "rev-vdW-DF2": -0.16}, {"member": "F_ad in SnS₂", "note": "HSE06's gap is 2.52 eV. At the charge +1 the same atoms were 1.1 eV lower as another defect, in r²SCAN+rVV10's rough search, which isn't counted. At the charge 0 the same atoms were 0.7 eV lower as another defect, in HSE06, which isn't counted. In HSE06 the charge 0 is never the lowest (negative U).", "HSE06": 0.31, "screened hybrid": 0.12, "r²SCAN+rVV10": 0.03, "rev-vdW-DF2": 0.12}, {"member": "F_ad in SnSe₂", "note": "HSE06's gap is 1.52 eV. At the charge +1 the same atoms were 1.2 eV lower as another defect, in HSE06, which isn't counted. At the charge 0 the same atoms were 0.8 eV lower as another defect, in HSE06, which isn't counted.", "HSE06": 0.1, "screened hybrid": -0.1, "r²SCAN+rVV10": -0.16}, {"member": "F_ad in GaSe", "note": "HSE06's gap is 2.85 eV. In HSE06 the neutral adatom has moved one of the sheet's atoms 1.6 Å off its site, so this isn't a plain adatom's value. At the charge +1 the same atoms were 1.8 eV lower as another defect, in r²SCAN+rVV10's rough search, which isn't counted. At the charge 0 the same atoms were 0.3 eV lower as another defect, in HSE06, which isn't counted.", "HSE06": -0.48, "screened hybrid": -0.6, "r²SCAN+rVV10": -0.76, "rev-vdW-DF2": -0.48}, {"member": "F_ad in GaS", "note": "HSE06's gap is 3.24 eV. In HSE06 the neutral adatom has moved one of the sheet's atoms 1.6 Å off its site, so this isn't a plain adatom's value. At the charge +1 the same atoms were 1.5 eV lower as another defect, in r²SCAN+rVV10's rough search, which isn't counted. At the charge 0 the same atoms were 0.2 eV lower as another defect, in HSE06, which isn't counted.", "HSE06": -0.23, "screened hybrid": -0.36, "r²SCAN+rVV10": -0.34, "rev-vdW-DF2": -0.22}, {"member": "F_ad in GaTe", "note": "HSE06's gap is 2.17 eV. In HSE06 the neutral adatom has moved one of the sheet's atoms 1.7 Å off its site, so this isn't a plain adatom's value. At the charge +1 the same atoms were 1.2 eV lower as another defect, in r²SCAN+rVV10's rough search, which isn't counted. At the charge 0 the same atoms were 0.3 eV lower as another defect, in HSE06, which isn't counted.", "HSE06": -0.05, "screened hybrid": -0.17, "r²SCAN+rVV10": -0.12, "rev-vdW-DF2": -0.02}, {"member": "F_ad in MoSi₂N₄", "note": "HSE06's gap is 2.28 eV.", "HSE06": -1.29, "screened hybrid": -1.27, "r²SCAN+rVV10": -1.15, "rev-vdW-DF2": -1.07}, {"member": "F_ad in WSi₂N₄", "note": "HSE06's gap is 2.64 eV. The defect overlaps its images, so this value depends on the cell's size.", "HSE06": -1.45, "screened hybrid": -1.41}, {"member": "F_ad in SnO", "note": "HSE06's gap is 3.99 eV. In HSE06 the charge 0 is never the lowest (negative U).", "HSE06": -0.02, "screened hybrid": -0.07, "r²SCAN+rVV10": -0.37, "rev-vdW-DF2": -0.32}, {"member": "F_ad in SnS", "note": "HSE06's gap is 2.23 eV. At the charge +1, r²SCAN+rVV10 has another shape or spin than HSE06, and rev-vdW-DF2 starts from that. In HSE06 the charge 0 is never the lowest (negative U).", "HSE06": -0.01, "screened hybrid": -0.06, "r²SCAN+rVV10": -0.15, "rev-vdW-DF2": -0.21}, {"member": "F_ad in SnSe", "note": "HSE06's gap is 1.60 eV. In rev-vdW-DF2 a carrier spreads over the cell, unlike in HSE06. At the charge +1, r²SCAN+rVV10 has another shape or spin than HSE06, and rev-vdW-DF2 starts from that. In HSE06 the charge 0 is never the lowest (negative U).", "HSE06": -0.2, "screened hybrid": -0.26, "r²SCAN+rVV10": -0.36, "rev-vdW-DF2": -0.52}, {"member": "F_ad in GeS", "note": "HSE06's gap is 2.46 eV. In HSE06 the charge 0 is never the lowest (negative U).", "HSE06": 0.11, "screened hybrid": 0.03, "r²SCAN+rVV10": -0.08, "rev-vdW-DF2": -0.21}, {"member": "F_ad in GeSe", "note": "HSE06's gap is 1.91 eV. In rev-vdW-DF2 a carrier spreads over the cell, unlike in HSE06. In HSE06 the charge 0 is never the lowest (negative U).", "HSE06": -0.09, "screened hybrid": -0.19, "r²SCAN+rVV10": -0.24, "rev-vdW-DF2": -0.79}, {"member": "F_ad in MoSSe on the S face", "note": "HSE06's gap is 2.10 eV.", "HSE06": 0.0, "screened hybrid": -0.1, "r²SCAN+rVV10": -0.11, "rev-vdW-DF2": -0.22}, {"member": "F_ad in MoSSe on the Se face", "note": "HSE06's gap is 2.10 eV.", "HSE06": -0.71, "screened hybrid": -0.79, "r²SCAN+rVV10": -0.76, "rev-vdW-DF2": -0.85}, {"member": "F_ad in WSSe on the S face", "note": "HSE06's gap is 2.24 eV.", "HSE06": -0.33, "screened hybrid": -0.4, "r²SCAN+rVV10": -0.4, "rev-vdW-DF2": -0.49}, {"member": "F_ad in WSSe on the Se face", "note": "HSE06's gap is 2.24 eV. In rev-vdW-DF2 a carrier spreads over the cell, unlike in HSE06.", "HSE06": -1.06, "screened hybrid": -1.12, "r²SCAN+rVV10": -1.1, "rev-vdW-DF2": -1.24}, {"member": "F_ad in WTe₂", "note": "HSE06's gap is 1.53 eV. In rev-vdW-DF2 and r²SCAN+rVV10 with spin–orbit coupling a carrier spreads over the cell, unlike in HSE06. In HSE06 the charge 0 is never the lowest (negative U).", "HSE06": -0.25, "screened hybrid": -0.36, "r²SCAN+rVV10": -0.34, "rev-vdW-DF2": -0.45}, {"member": "F_ad in PdS₂", "note": "HSE06's gap is 2.19 eV. At the charge 0, r²SCAN+rVV10 has another shape or spin than HSE06, and rev-vdW-DF2 starts from that.", "HSE06": -0.24, "screened hybrid": -0.3, "r²SCAN+rVV10": -0.45, "rev-vdW-DF2": -0.37}, {"member": "F_ad in arsenene", "note": "HSE06's gap is 2.27 eV. The defect overlaps its images, so this value depends on the cell's size. In r²SCAN+rVV10 it moves by +0.12 eV from Γ to the zone's boundary.", "HSE06": -0.4, "screened hybrid": -0.48, "r²SCAN+rVV10": -0.51, "rev-vdW-DF2": -0.58}, {"member": "F_ad in antimonene", "note": "HSE06's gap is 1.80 eV.", "HSE06": -0.56, "screened hybrid": -0.67, "r²SCAN+rVV10": -0.74, "rev-vdW-DF2": -0.78}, {"member": "F_ad in ZrNCl", "note": "HSE06's gap is 2.89 eV. At the charge 0 the same atoms were 0.6 eV lower as another defect, in HSE06, which isn't counted.", "HSE06": -0.59, "screened hybrid": -0.76, "r²SCAN+rVV10": -0.91, "rev-vdW-DF2": -0.8}, {"member": "F_ad in TiS₃", "note": "HSE06's gap is 1.09 eV. A carrier spreads over the cell at one of the two charges, so this value depends on the cell's size. At the charge +1 the same atoms were 0.7 eV lower as another defect, in r²SCAN+rVV10's rough search, which isn't counted. At the charge 0 the same atoms were 0.3 eV lower as another defect, in HSE06, which isn't counted. In HSE06 the charge 0 is never the lowest (negative U).", "HSE06": -0.07, "screened hybrid": -0.2}, {"member": "F_ad in BiOCl", "note": "HSE06's gap is 3.77 eV. At the charge +1 the same atoms were 0.8 eV lower as another defect, in r²SCAN+rVV10, which isn't counted. At the charge 0 the same atoms were 0.7 eV lower as another defect, in HSE06, which isn't counted. In HSE06 the charge 0 is never the lowest (negative U).", "HSE06": -0.94, "screened hybrid": -1.01, "r²SCAN+rVV10": -1.23, "rev-vdW-DF2": -1.19}], "agreement": {"margin": 0.1, "all methods": {"on_each_member's_sign": {"agree": 25, "disagree": 1, "too_close_to_tell": 10}, "on_each_pair's_order": {"agree": 464, "disagree": 31, "too_close_to_tell": 135}}, "screened hybrid against HSE06": {"on_each_member's_sign": {"agree": 26, "disagree": 0, "too_close_to_tell": 10}, "on_each_pair's_order": {"agree": 526, "disagree": 0, "too_close_to_tell": 104}, "mean_difference": -0.0981, "mean_absolute_difference_as_percent_of_the_mean_size": 20.6, "mean_absolute_difference_in_changes_between_members_as_percent_of_their_mean_size": 11.5}, "r²SCAN+rVV10 against HSE06": {"on_each_member's_sign": {"agree": 24, "disagree": 0, "too_close_to_tell": 10}, "on_each_pair's_order": {"agree": 440, "disagree": 6, "too_close_to_tell": 115}, "mean_difference": -0.143, "mean_absolute_difference_as_percent_of_the_mean_size": 35.4, "mean_absolute_difference_in_changes_between_members_as_percent_of_their_mean_size": 29.0}, "rev-vdW-DF2 against HSE06": {"on_each_member's_sign": {"agree": 26, "disagree": 1, "too_close_to_tell": 6}, "on_each_pair's_order": {"agree": 394, "disagree": 24, "too_close_to_tell": 110}, "mean_difference": -0.164, "mean_absolute_difference_as_percent_of_the_mean_size": 46.4, "mean_absolute_difference_in_changes_between_members_as_percent_of_their_mean_size": 43.4}}}, {"quantity": "the (0/-1) level, in eV above the middle of each method's own gap", "methods_and_checks": ["Plane-wave DFT, of single defects or pairs in free-standing monolayers, in cells of 72 to 252 sites at Γ, with no spin–orbit coupling. Each charge's lowest shape and spin was searched for, and charged cells are corrected to a lone defect. HSE06, r²SCAN+rVV10 and rev-vdW-DF2 are relaxed on their own lattices. The screened hybrid, whose exact exchange follows the sheet's screening, is a single point on HSE06's structure. X_Y is X on a site of Y, v a vacancy, ad an adatom and i an interstitial. The levels missed their lab check, by about 15% of the gap against 12 that were measured on substrates, and ordered those no better than chance. HSE06's type of doping was right in 24 of 26 cases. No formation energy was checked against a measurement."], "members": [{"member": "F_ad in MoS₂", "note": "HSE06's gap is 2.22 eV.", "HSE06": 0.37, "screened hybrid": 0.33, "r²SCAN+rVV10": 0.29, "rev-vdW-DF2": 0.13}, {"member": "F_ad in WS₂", "note": "HSE06's gap is 2.36 eV.", "HSE06": 0.1, "screened hybrid": 0.09, "r²SCAN+rVV10": 0.07, "rev-vdW-DF2": -0.07}, {"member": "F_ad in WSe₂", "note": "HSE06's gap is 2.08 eV.", "HSE06": -0.31, "screened hybrid": -0.3, "r²SCAN+rVV10": -0.29, "rev-vdW-DF2": -0.37}, {"member": "F_ad in MoSe₂", "note": "HSE06's gap is 1.98 eV.", "HSE06": -0.07, "screened hybrid": -0.09, "r²SCAN+rVV10": -0.08, "rev-vdW-DF2": -0.21}, {"member": "F_ad in MoTe₂", "note": "HSE06's gap is 1.57 eV.", "HSE06": -0.13, "screened hybrid": -0.11, "r²SCAN+rVV10": -0.11, "rev-vdW-DF2": -0.2}, {"member": "F_ad in h-BN", "note": "HSE06's gap is 5.67 eV.", "HSE06": -1.48, "screened hybrid": -1.31, "r²SCAN+rVV10": -1.51, "rev-vdW-DF2": -1.17}, {"member": "F_ad in InSe", "note": "HSE06's gap is 2.27 eV. In HSE06 the neutral adatom has moved one of the sheet's atoms 1.7 Å off its site, so this level may join two forms. At the charge 0 the same atoms were 0.8 eV lower as another defect, in HSE06, which isn't counted. At the charge -1 the same atoms were 1.6 eV lower as another defect, in r²SCAN+rVV10's rough search, which isn't counted.", "HSE06": 0.29, "screened hybrid": 0.23, "r²SCAN+rVV10": 0.09, "rev-vdW-DF2": 0.17}, {"member": "F_ad in phosphorene", "note": "HSE06's gap is 1.60 eV.", "HSE06": 0.44, "screened hybrid": 0.45, "r²SCAN+rVV10": 0.43, "rev-vdW-DF2": 0.37}, {"member": "F_ad in HfS₂", "note": "HSE06's gap is 2.18 eV. A carrier spreads over the cell, so this is a shallow, band-like level whose depth is mostly set by the cell's size, above all in the screened hybrid. In r²SCAN+rVV10 it moves by -0.17 eV from Γ to the zone's boundary. In HSE06 the charge 0 is never the lowest (negative U).", "HSE06": -0.83, "screened hybrid": -0.86, "r²SCAN+rVV10": -0.59, "rev-vdW-DF2": -0.39}, {"member": "F_ad in ZrS₂", "note": "HSE06's gap is 2.05 eV. A carrier spreads over the cell, so this is a shallow, band-like level whose depth is mostly set by the cell's size, above all in the screened hybrid. In r²SCAN+rVV10 it moves by -0.16 eV from Γ to the zone's boundary. In HSE06 the charge 0 is never the lowest (negative U).", "HSE06": -0.79, "screened hybrid": -0.8, "r²SCAN+rVV10": -0.57, "rev-vdW-DF2": -0.37}, {"member": "F_ad in HfSe₂", "note": "HSE06's gap is 1.36 eV. A carrier spreads over the cell, so this is a shallow, band-like level whose depth is mostly set by the cell's size, above all in the screened hybrid. In r²SCAN+rVV10 it moves by -0.21 eV from Γ to the zone's boundary.", "HSE06": -0.47, "screened hybrid": -0.48, "r²SCAN+rVV10": -0.29, "rev-vdW-DF2": -0.11}, {"member": "F_ad in ZrSe₂", "note": "HSE06's gap is 1.21 eV. A carrier spreads over the cell, so this is a shallow, band-like level whose depth is mostly set by the cell's size, above all in the screened hybrid. In r²SCAN+rVV10 it moves by -0.20 eV from Γ to the zone's boundary.", "HSE06": -0.42, "screened hybrid": -0.41, "r²SCAN+rVV10": -0.27, "rev-vdW-DF2": -0.08}, {"member": "F_ad in PtSe₂", "note": "HSE06's gap is 1.98 eV.", "HSE06": 0.32, "screened hybrid": 0.28, "r²SCAN+rVV10": 0.21, "rev-vdW-DF2": 0.17}, {"member": "F_ad in PtS₂", "note": "HSE06's gap is 2.69 eV. At the charge -1, r²SCAN+rVV10 has another shape or spin than HSE06, and rev-vdW-DF2 starts from that.", "HSE06": 0.66, "screened hybrid": 0.6, "r²SCAN+rVV10": 0.49, "rev-vdW-DF2": 0.38}, {"member": "F_ad in SnS₂", "note": "HSE06's gap is 2.52 eV. At the charge 0 the same atoms were 0.7 eV lower as another defect, in HSE06, which isn't counted. In HSE06 the charge 0 is never the lowest (negative U).", "HSE06": 0.0, "screened hybrid": 0.09, "r²SCAN+rVV10": 0.13, "rev-vdW-DF2": 0.16}, {"member": "F_ad in SnSe₂", "note": "HSE06's gap is 1.52 eV. At the charge 0 the same atoms were 0.8 eV lower as another defect, in HSE06, which isn't counted.", "HSE06": 0.14, "screened hybrid": 0.21, "r²SCAN+rVV10": 0.27}, {"member": "F_ad in GaSe", "note": "HSE06's gap is 2.85 eV. In HSE06 the neutral adatom has moved one of the sheet's atoms 1.6 Å off its site, so this isn't a plain adatom's value. At the charge -1, r²SCAN+rVV10 has another shape or spin than HSE06, and rev-vdW-DF2 starts from that. At the charge 0 the same atoms were 0.3 eV lower as another defect, in HSE06, which isn't counted. At the charge -1 the same atoms were 1.2 eV lower as another defect, in r²SCAN+rVV10's rough search, which isn't counted.", "HSE06": 0.18, "screened hybrid": 0.22, "r²SCAN+rVV10": 0.03, "rev-vdW-DF2": 0.1}, {"member": "F_ad in GaS", "note": "HSE06's gap is 3.24 eV. In HSE06 the neutral adatom has moved one of the sheet's atoms 1.6 Å off its site, so this isn't a plain adatom's value. At the charge 0 the same atoms were 0.2 eV lower as another defect, in HSE06, which isn't counted. At the charge -1 the same atoms were 1.2 eV lower as another defect, in r²SCAN+rVV10's rough search, which isn't counted.", "HSE06": 0.32, "screened hybrid": 0.37, "r²SCAN+rVV10": 0.24, "rev-vdW-DF2": 0.05}, {"member": "F_ad in GaTe", "note": "HSE06's gap is 2.17 eV. In HSE06 the neutral adatom has moved one of the sheet's atoms 1.7 Å off its site, so this level may join two forms. At the charge 0 the same atoms were 0.3 eV lower as another defect, in HSE06, which isn't counted. At the charge -1 the same atoms were 1.2 eV lower as another defect, in r²SCAN+rVV10's rough search, which isn't counted.", "HSE06": 0.08, "screened hybrid": 0.05, "r²SCAN+rVV10": -0.01, "rev-vdW-DF2": 0.02}, {"member": "F_ad in MoSi₂N₄", "note": "HSE06's gap is 2.28 eV.", "HSE06": -0.35, "screened hybrid": -0.36, "r²SCAN+rVV10": -0.34, "rev-vdW-DF2": -0.29}, {"member": "F_ad in WSi₂N₄", "note": "HSE06's gap is 2.64 eV.", "HSE06": -0.62, "screened hybrid": -0.57, "r²SCAN+rVV10": -0.54, "rev-vdW-DF2": -0.47}, {"member": "F_ad in SnO", "note": "HSE06's gap is 3.99 eV. In HSE06 the charge 0 is never the lowest (negative U).", "HSE06": -0.85, "screened hybrid": -0.83, "r²SCAN+rVV10": -0.81, "rev-vdW-DF2": -0.84}, {"member": "F_ad in SnS", "note": "HSE06's gap is 2.23 eV. In HSE06 the charge 0 is never the lowest (negative U).", "HSE06": -0.36, "screened hybrid": -0.38, "r²SCAN+rVV10": -0.39, "rev-vdW-DF2": -0.34}, {"member": "F_ad in SnSe", "note": "HSE06's gap is 1.60 eV. In rev-vdW-DF2 a carrier spreads over the cell, unlike in HSE06. At the charge -1, r²SCAN+rVV10 has another shape or spin than HSE06, and rev-vdW-DF2 starts from that. In HSE06 the charge 0 is never the lowest (negative U).", "HSE06": -0.44, "screened hybrid": -0.42, "r²SCAN+rVV10": -0.37, "rev-vdW-DF2": -0.28}, {"member": "F_ad in GeS", "note": "HSE06's gap is 2.46 eV. In HSE06 the charge 0 is never the lowest (negative U).", "HSE06": -0.32, "screened hybrid": -0.3, "r²SCAN+rVV10": -0.29, "rev-vdW-DF2": -0.3}, {"member": "F_ad in GeSe", "note": "HSE06's gap is 1.91 eV. In rev-vdW-DF2 a carrier spreads over the cell, unlike in HSE06. In HSE06 the charge 0 is never the lowest (negative U).", "HSE06": -0.41, "screened hybrid": -0.39, "r²SCAN+rVV10": -0.33, "rev-vdW-DF2": -0.26}, {"member": "F_ad in MoSSe on the S face", "note": "HSE06's gap is 2.10 eV.", "HSE06": 0.53, "screened hybrid": 0.47, "r²SCAN+rVV10": 0.44, "rev-vdW-DF2": 0.3}, {"member": "F_ad in MoSSe on the Se face", "note": "HSE06's gap is 2.10 eV.", "HSE06": -0.19, "screened hybrid": -0.19, "r²SCAN+rVV10": -0.19, "rev-vdW-DF2": -0.31}, {"member": "F_ad in WSSe on the S face", "note": "HSE06's gap is 2.24 eV.", "HSE06": 0.25, "screened hybrid": 0.23, "r²SCAN+rVV10": 0.21, "rev-vdW-DF2": 0.08}, {"member": "F_ad in WSSe on the Se face", "note": "HSE06's gap is 2.24 eV. In rev-vdW-DF2 a carrier spreads over the cell, unlike in HSE06.", "HSE06": -0.42, "screened hybrid": -0.4, "r²SCAN+rVV10": -0.39, "rev-vdW-DF2": -0.41}, {"member": "F_ad in WTe₂", "note": "HSE06's gap is 1.53 eV. In rev-vdW-DF2 and r²SCAN+rVV10 with spin–orbit coupling a carrier spreads over the cell, unlike in HSE06. In HSE06 the charge 0 is never the lowest (negative U).", "HSE06": -0.29, "screened hybrid": -0.25, "r²SCAN+rVV10": -0.23, "rev-vdW-DF2": -0.21}, {"member": "F_ad in PdS₂", "note": "HSE06's gap is 2.19 eV. At the charge 0, r²SCAN+rVV10 has another shape or spin than HSE06, and rev-vdW-DF2 starts from that.", "HSE06": 0.3, "screened hybrid": 0.29, "r²SCAN+rVV10": 0.26, "rev-vdW-DF2": 0.08}, {"member": "F_ad in arsenene", "note": "HSE06's gap is 2.27 eV. At the charge -1, r²SCAN+rVV10 has another shape or spin than HSE06, and rev-vdW-DF2 starts from that.", "HSE06": 0.21, "screened hybrid": 0.21, "r²SCAN+rVV10": 0.16, "rev-vdW-DF2": 0.08}, {"member": "F_ad in antimonene", "note": "HSE06's gap is 1.80 eV.", "HSE06": 0.0, "screened hybrid": -0.01, "r²SCAN+rVV10": -0.02, "rev-vdW-DF2": -0.02}, {"member": "F_ad in ZrNCl", "note": "HSE06's gap is 2.89 eV. At the charge 0 the same atoms were 0.6 eV lower as another defect, in HSE06, which isn't counted.", "HSE06": -0.54, "screened hybrid": -0.49, "r²SCAN+rVV10": -0.57, "rev-vdW-DF2": -0.58}, {"member": "F_ad in TiS₃", "note": "HSE06's gap is 1.09 eV. A carrier spreads over the cell, so this is a shallow, band-like level whose depth is mostly set by the cell's size, above all in the screened hybrid. At the charge 0 the same atoms were 0.3 eV lower as another defect, in HSE06, which isn't counted. At the charge -1 the same atoms were 0.4 eV lower as another defect, in r²SCAN+rVV10's rough search, though against the neutral state the counted one then gained most of that in the main cell. In HSE06 the charge 0 is never the lowest (negative U).", "HSE06": -0.23, "screened hybrid": -0.17}, {"member": "F_ad in BiOCl", "note": "HSE06's gap is 3.77 eV. At the charge 0 the same atoms were 0.7 eV lower as another defect, in HSE06, which isn't counted. In HSE06 the charge 0 is never the lowest (negative U).", "HSE06": -1.42, "screened hybrid": -1.39, "r²SCAN+rVV10": -1.27, "rev-vdW-DF2": -1.07}], "agreement": {"margin": 0.1, "all methods": {"on_each_member's_sign": {"agree": 25, "disagree": 0, "too_close_to_tell": 12}, "on_each_pair's_order": {"agree": 477, "disagree": 16, "too_close_to_tell": 173}}, "screened hybrid against HSE06": {"on_each_member's_sign": {"agree": 32, "disagree": 0, "too_close_to_tell": 5}, "on_each_pair's_order": {"agree": 564, "disagree": 0, "too_close_to_tell": 102}, "mean_difference": 0.00973, "mean_absolute_difference_as_percent_of_the_mean_size": 8.2, "mean_absolute_difference_in_changes_between_members_as_percent_of_their_mean_size": 8.8}, "r²SCAN+rVV10 against HSE06": {"on_each_member's_sign": {"agree": 29, "disagree": 0, "too_close_to_tell": 7}, "on_each_pair's_order": {"agree": 510, "disagree": 1, "too_close_to_tell": 119}, "mean_difference": 0.0106, "mean_absolute_difference_as_percent_of_the_mean_size": 19.5, "mean_absolute_difference_in_changes_between_members_as_percent_of_their_mean_size": 21.0}, "rev-vdW-DF2 against HSE06": {"on_each_member's_sign": {"agree": 24, "disagree": 0, "too_close_to_tell": 11}, "on_each_pair's_order": {"agree": 435, "disagree": 13, "too_close_to_tell": 147}, "mean_difference": 0.0114, "mean_absolute_difference_as_percent_of_the_mean_size": 38.5, "mean_absolute_difference_in_changes_between_members_as_percent_of_their_mean_size": 40.5}}}]}